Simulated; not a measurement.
{"formula": "Ca6NpO8", "space_group": "Fm-3m", "property": "relaxed structure and formation energy", "method": {"name": "r²SCAN+U (U = 1 eV on Np)", "program": "dft", "known_error": "On 18 oxides and halides of Np and Pu in our tests, each left out of the fit of its elements' energies, it missed measured formation enthalpies by 0.04 eV per atom on average, but, partly against estimated enthalpies, it put some halides 0.05 to 0.27 too low."}, "notes": ["A learned potential took the relaxation's first steps, and DFT finished it. No distortion of lower symmetry was looked for, except any that an order of spins or orbitals brings, so the crystal may be unstable against one.", "The values with spin–orbit coupling rest on a further run, with no atom moved and the spins started along c. All the others leave it out.", "The hull is built from a list of measured and predicted phases of these elements, in the same method. Most of those were relaxed by a learned potential and then loosely by DFT, which in a few left the potential's cell as it was.", "The energies of the metals with a U, and of O₂, F₂ and Cl₂, each have a shift that is fitted to measured formation enthalpies.", "A label such as O1 counts that element's sites, in the structure's order.", "The formation energy is relative to fcc Ca, Np's fitted energy and O₂'s fitted energy.", "Our list of phases has no other structure of this formula, so none was compared.", "The moments on neptunium are the spins alone, without the orbital moment, which opposes the spin and is usually as large or larger. The real moments on neptunium, and their order, may be quite different, or they may vanish.", "Neptunium has no stable isotope, so this crystal is radioactive.", "The formation energy isn't corrected for spin–orbit coupling.", "In our tests on NpO₂ and PuO₂, the gap in r²SCAN+U was 0.9 to 1.4 eV too narrow (against the measured gaps in McCleskey et al., J. Appl. Phys. 113, 013515, 2013).", "With spin–orbit coupling a gap in r²SCAN+U is usually too narrow, so it needn't be nearer the real one than the gap without.", "r²SCAN+U can choose the wrong magnetic order, or give one to a crystal that really has none."], "caution": "Some of these results are doubtful; see the notes after them.", "values": {"formation_energy_eV_per_atom": -3.289, "energy_above_hull_meV_per_atom": 77, "band_gap_eV": 2.3, "gap_is_direct": false, "least_direct_gap_eV": 2.41, "density_g_per_cm3": 4.43, "volume_Å3_per_atom": 15.11, "magnetic_order": "ferromagnetic", "kind_of_order_is_decided_in_this_method": false, "net_moment_μB_per_formula_unit": 3.0, "band_gap_with_spin_orbit_eV": 2.14, "dimensions_of_bonding": 3, "is_polar": false, "nearest_neighbours_Å": {"Np–O": 2.23, "Ca–O": 2.42}, "neighbours": {"Ca": "6 O (2 at 2.42 and 4 at 2.43 Å) [CaO₆ octahedron, angles 81 to 99°]", "Np": "6 O at 2.23 Å [NpO₆ octahedron]", "O1": "6 Ca at 2.42 Å", "O2": "1 Np at 2.23 Å and 4 Ca at 2.43 Å"}, "shortest_distances_of_other_pairs_Å": {"Ca–Ca": 3.42, "Ca–Np": 3.42}, "lowest_mixture_of_other_formulas": [{"formula": "CaO", "space_group": "Fm-3m", "share_of_atoms": 0.8, "formation_energy_eV_per_atom": -3.293, "structure_is_from": "the Materials Project"}, {"formula": "NpO2", "space_group": "Fm-3m", "share_of_atoms": 0.2, "formation_energy_eV_per_atom": -3.662, "structure_is_from": "the Materials Project"}], "energy_above_that_mixture_meV_per_atom": 77}, "structure": {"cell": {"a": 9.679}, "sites": [["Ca", "24d", 0, 0.25, 0.25], ["Np", "4a", 0, 0, 0], ["O", "8c", 0.25, 0.25, 0.25], ["O", "24e", 0.2302, 0, 0]], "relaxed_in": "r²SCAN+U (U = 1 eV on Np)", "before_relaxation": {"source": "a calculated one from the Alexandria database", "space_group": "Fm-3m", "cell": {"a": 9.738}, "sites": [["Ca", "24d", 0, 0.25, 0.25], ["Np", "4a", 0, 0, 0], ["O", "8c", 0.25, 0.25, 0.25], ["O", "24e", 0.228, 0, 0]]}}, "notes_on_the_results": {"notes": ["The lowest orders that were compared lie within 1 meV per magnetic atom of each other, so in this method the crystal would order only below about 10 K, if at all, unless other pairs of spins couple more strongly.", "Through its 6 O, Ca shares edges with 8 Ca and 2 Np, and corners with 6 Ca (Ca–O–Ca 171 to 180°). Through its 6 O, Np shares edges with 12 Ca.", "The magnetic order is undecided, since the lowest states are too close to rank with confidence.", "The gap depends on the order: in r²SCAN+U and on the same k-points, another state, with opposed spins and no net moment, has a gap that is 0.08 eV wider.", "Occupations of the f shells' natural orbitals, out of 1 for each spin, with U = 1 eV on Np: Np, majority 0.99 × 3, 0.15 × 3, 0.00 and minority 0.11 × 3, 0.04 × 3, 0.00. These 5f orbitals are found without spin–orbit coupling, which would mix them, so the real states are combinations of them.", "The electrons with a U may settle in several states, and this is the lowest that a search found in this cell.", "The band gap is indirect, from Γ to X. Both edges of the gap belong to the majority spin. The least direct gap within one spin lies at a point near k = (0.56, 0, 0). Here k is in the reciprocal axes of the conventional cell."]}, "run_times": {"relaxation_and_ground_state": ["The learned potential PET-OMat, first guess at the structure, which DFT may not use (15 atoms): 6 s on 4 vCPUs (AMD EPYC).", "r²SCAN+U single point, 10 runs: from 3 s (15 atoms, 3×3×3 k-mesh, light settings) to 19 s (15 atoms, 4×4×4 k-mesh, spin-polarised) on 4 vCPUs (AMD EPYC), summing to 90 s.", "r²SCAN+U single point (30 atoms, 108 k-points, spin-polarised): 13 s on 16 vCPUs (AMD EPYC).", "r²SCAN+U search for the lowest filling of the orbitals, 2 runs (15 atoms, 16 k-points, spin-polarised, light settings): 4 to 51 s each on 4 vCPUs (AMD EPYC).", "r²SCAN+U relaxation (15 atoms, 4×4×4 k-mesh, spin-polarised, 6 steps): 29 s on 4 vCPUs (AMD EPYC).", "r²SCAN+U single point with band energies (15 atoms, 6×6×6 k-mesh, bands at 21 k-points, spin-polarised): 8 s on 16 vCPUs (AMD EPYC).", "r²SCAN+U single point with band energies, 2 runs (15 atoms, spin-polarised): 10 s (3×3×3 k-mesh, bands at 13 k-points) and 16 s (6×6×6 k-mesh, bands at 11 k-points) on 4 vCPUs (AMD EPYC).", "r²SCAN+U+SOC single point with band energies, 2 runs (15 atoms, 3×3×3 k-mesh): 23 s (bands at 13 k-points) and 2.0 min (with a search for the band edges over many further k-points) on 16 vCPUs.", "Together these used 58 vCPU-minutes."]}}